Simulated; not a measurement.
{"formula": "W3Cr4", "space_group": "I4/mmm", "property": "Bader charges", "method": {"name": "r²SCAN, with Bader's analysis of the density", "program": "our DFT code", "known_error": "In our tests on over 100 crystals, our DFT code's and VASP's mean charges of an element differed by 0.01 e in the median, and by about 0.3 e at most, in perchlorates, where our DFT code's match a calculation with all the electrons."}, "notes": ["Sites are numbered by element in the order of the structure's list, and are given only where an element's atoms differ by 0.05 e or more.", "A Bader charge is not an oxidation state: in a salt it's usually smaller, and in an alloy it also counts how the atoms share the space.", "Our own script averages the atoms' charges, and gives any maximum of the density on a bond between two like atoms of a non-metal or metalloid to those atoms.", "Electrons between the atoms, as in an electride, count as an atom's unless the density has a maximum there.", "The values leave out spin–orbit coupling.", "The remaining notes are on the crystal's structure and ground state.", "r²SCAN puts the magnetic metals Cr, Fe and Co too low in energy beside many of their compounds, so one that has been made can seem unstable, most of all where that element is among its competing phases.", "The magnetic orders were compared without spin–orbit coupling, which is strong on W, and can change which is lowest.", "r²SCAN can give a metal moments that are too large, or that the real one lacks, and can choose the wrong order."], "structure": {"cell": {"a": 3.036, "c": 21.106}, "sites": [["W", "2a", 0, 0, 0], ["W", "4e", 0, 0, 0.2883], ["Cr", "4e", 0, 0, 0.1407], ["Cr", "4e", 0, 0, 0.4297]], "relaxed_in": "r²SCAN", "starting_structure": "a calculated one from the Alexandria database"}, "values": {"mean_charges_e": {"W": -0.32, "Cr": 0.24}, "charges_of_unlike_sites_e": {"W1": -0.47, "W2": -0.25}, "mean_basin_volumes_Å3": {"W": 16.8, "Cr": 11.7}}, "ground_state": {"method": "r²SCAN", "program": "our DFT code", "energy_above_hull_meV_per_atom": 185, "magnetic_order": "antiferromagnetic"}, "run_times": {"this_property": ["Our DFT code, r²SCAN single point with Bader charges (14 atoms, 512 k-points, spin-polarised): 39 s on 16 vCPUs (Intel Xeon)."]}}